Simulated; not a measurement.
{"formula": "NaBa2OsO6", "space_group": "Fm-3m", "property": "surface energy and work function", "of": {"face": "(1 1 0)", "termination": "2 O, with NaBa2OsO2 at 1.33 Å beneath it as cut"}, "method": {"name": "r²SCAN on a slab", "program": "dft", "known_error": "In our r²SCAN tests on four faces of Fe and Ni, work functions were 0.25 to 1.0 eV too low, and Fe's mean surface energy matched measurement; other magnets' are untested."}, "notes": ["The slab was started in the crystal's magnetic order, and no other was tried at the face.", "The surface stress is rough: in our test on one face of a metal, it went from 0.8 to 1.9 N/m with the mesh and the thickness.", "The moments are sizes, for each element's outermost atoms, however deep those lie. Each is within a sphere whose radius is about 0.4 of its atom's shortest bond, so a change in that bond at the face changes the value by that alone.", "The cut breaks 24.8 Ba–O (2.93 Å) and 8.3 Na–O (2.26 Å) bonds per nm², for the two new faces together.", "The slab is bare and stoichiometric. A learned potential (PET-OMat) chose its cut and starting positions, from which r²SCAN relaxed it. A reconstruction may have been missed, and no other thickness was tried.", "The values leave out spin–orbit coupling.", "The remaining notes are on the crystal's structure and ground state.", "Without a U, r²SCAN can turn an insulating oxide or halide with moments into a metal.", "The magnetic orders were compared without spin–orbit coupling, which is strong on Os, and can change which is lowest.", "r²SCAN can give a metal moments that are too large, or that the real one lacks, and can choose the wrong order."], "caution": "The crystal's structure or ground state is in some doubt; see the notes after the results.", "values": {"surface_energy_J_per_m2": 0.74, "work_function_eV": 4.0, "tensile_surface_stress_averaged_over_directions_N_per_m": 0.0, "outer_atoms_move_out_from_slab_middle_A": {"O": -0.18}, "moment_within_spheres_of_topmost_atoms_μB": {"Os": 0.29}, "their_moment_within_spheres_in_the_crystal_μB": {"Os": 0.44}}, "structure": {"cell": {"a": 8.278}, "sites": [["Na", "4a", 0, 0, 0], ["Ba", "8c", 0.25, 0.25, 0.25], ["Os", "4b", 0.5, 0.5, 0.5], ["O", "24e", 0.2728, 0, 0]], "relaxed_in": "r²SCAN", "starting_structure": "a measured one from the Crystallography Open Database", "slab": {"atoms": 40, "thickness_A": 11.7, "surface_cell": {"a": 5.85, "b": 8.28, "gamma": 90.0}}}, "ground_state": {"method": "r²SCAN", "program": "dft", "energy_above_hull_meV_per_atom": 0, "magnetic_order": "ferromagnetic"}, "notes_on_the_results": {"notes": ["The remaining notes are on the crystal's structure and ground state.", "The Os ions lie on a symmetry axis and, by a rough count from the net moment, may have their d level partly filled. Uniform strains that split it led to no clearly lower state, but no run started from a Jahn–Teller distortion that alternates from ion to ion. So r²SCAN could have missed a gap that needs such a distortion, or an order of the orbitals or charges."]}, "run_times": {"this_property": ["The learned potential PET-OMat, first guess at the structure, which DFT may not use (10 atoms): 10 s on 4 vCPUs (AMD EPYC).", "The learned potential PET-OMat, screening and relaxations of candidate slabs, 3 runs (at most 96 atoms): from 1.7 min (1 face) to 3.3 min (7 faces) on 16 vCPUs, summing to 7.1 min.", "r²SCAN relaxation in a fixed cell, 6 runs (spin-polarised, cell with vacuum): from 48 s (30 atoms, 49 k-points, 6 steps) to 2.7 min (60 atoms, 25 k-points, 6 steps) on 16 vCPUs (AMD EPYC), summing to 11 min.", "r²SCAN single point, 11 runs (spin-polarised): from 30 s (10 atoms, 1,400 k-points) to 3.2 min (60 atoms, 49 k-points, cell with vacuum) on 16 vCPUs (AMD EPYC), summing to 18 min.", "Together these used 9.6 vCPU-hours.", "These runs were for 6 cuts of its faces together."]}}